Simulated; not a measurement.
{"material": "amorphous Si₅₄Ge₂₂Ti₁₆B₈ oxide", "family": "silicate glasses and oxynitrides", "design": {"base": "Si", "second": "Ti", "second_percent": 16, "third": "B", "third_percent": 8, "fourth": "Ge", "fourth_percent": 22, "nitrogen": 0}, "nominal_atomic_percent": {"B": 2.7, "Ge": 7.43, "O": 66.22, "Si": 18.24, "Ti": 5.41}, "method": "The learned potential PET-MAD-S 1.6 cooled 6 melts of about 99 atoms (starting temperature 4100 to 4500 K) at 110 to 120 K/ps, with its pressure corrected to DFT's, to 45% of their starting temperature, and then to 300 K in a few ps. r²SCAN+rVV10 then relaxed each glass's atoms and volume at 0 K. Springs kept the hot anions from pairing. So fast a quench leaves more disorder than a real glass has, and the composition may really crystallise or unmix. VASP then calculated the cells in r²SCAN+rVV10 at one k-point, without spin. A learned potential proposes how the ions follow a strain or a field, and directions in which it slides are pinned. That can leave one cell's modulus a fifth too high. The moduli are Voigt's averages, an upper bound. Neighbours are counted within 1.32 times the cation's usual distance to its three nearest anions, and their means are over the cations. The mean bond length averages each kind of bond's median. The formation energy is from the elements' crystals and molecules, with no correction. The electrons' responses are plain r²SCAN's. The spectrum is of independent electrons on a finer mesh, with the empty bands raised by HSE06's shift. Tauc's line is fitted where α is 30,000 to 200,000 per cm, and no gap is given where it ends well below the cells' lowest transitions. The index is at 633 nm, from ε∞ in a finite field, with that spectrum's dispersion.", "check_against_measurements": {"summary": "Against measurements on dense films and bulk glasses of oxides and oxynitrides, this method's mean error, and its root-mean-square error in a change, were: density 1% low and 5% (45 cases); Young's modulus 18% low and 21% (29 cases); index 1% high and 3% (34 cases); dielectric constant κ 3% low and 37% (76 cases); Tauc gap 13% low and 23% (31 cases, and 1 with no value). Over amorphous materials of all sorts, they were 1% high and 2% for 50 bond lengths, and 1% high and 13% for 53 coordination numbers. No formation energy or thermal conductivity was compared.", "properties": {"density": {"bar": "met", "least_change_taken_as_resolved": "12%"}, "Young's modulus": {"bar": "missed, with an error in a change of 21% (23% among films), against a bar of 11% and 64% for predicting no change", "least_change_taken_as_resolved": "26%"}, "refractive index": {"bar": "missed, with an error in a change of 4.1% among films, against a bar of 3.5% and 19% for predicting no change", "least_change_taken_as_resolved": "7%"}, "dielectric constant κ": {"bar": "missed, with an error in a change of 37% (45% among films), against a bar of 15% and 90% for predicting no change", "least_change_taken_as_resolved": "57%"}, "Tauc gap": {"bar": "missed, with an error in a change of 23%, against a bar of 9% and 39% for predicting no change", "least_change_taken_as_resolved": "26%"}, "mean bond length": {"bar": "missed, with an error in a change of 2.7% among films, against a bar of 2% and 22% for predicting no change", "least_change_taken_as_resolved": "4%"}, "mean coordination number": {"bar": "missed, with an error in a change of 13% (15% among films), against a bar of 10% and 69% for predicting no change", "least_change_taken_as_resolved": "17%"}}}, "density_g_per_cm3": {"mean": 2.62, "standard_error": 0.068, "cells": 6}, "youngs_modulus_gpa": {"mean": 53.613, "standard_error": 1.617, "cells": 6}, "refractive_index": {"mean": 1.598, "standard_error": 0.021, "cells": 4}, "static_dielectric_constant": {"mean": 5.296, "standard_error": 0.191, "cells": 4}, "tauc_gap_ev": {"mean": 4.807, "standard_error": 0.335, "cells": 4}, "mean_coordination": {"mean": 3.99, "standard_error": 0.013, "cells": 6}, "mean_bond_length_angstrom": {"mean": 1.671, "standard_error": 0.003, "cells": 6}, "formation_energy_ev_per_atom": {"mean": -2.685, "standard_error": 0.009, "cells": 6}, "neighbours": {"B": {"O": {"number": 2.938, "median_distance_angstrom": 1.365}}, "Ge": {"O": {"number": 4.0, "median_distance_angstrom": 1.747}}, "O": {"B": {"number": 0.12, "median_distance_angstrom": 1.365}, "Ge": {"number": 0.449, "median_distance_angstrom": 1.747}, "Si": {"number": 1.102, "median_distance_angstrom": 1.621}, "Ti": {"number": 0.365, "median_distance_angstrom": 1.831}}, "Si": {"O": {"number": 4.0, "median_distance_angstrom": 1.621}}, "Ti": {"O": {"number": 4.469, "median_distance_angstrom": 1.831}}}, "spectrum": {"note": "Near and below the gap it includes the defect states that so fast a quench leaves.", "photon_energy_ev": [3.8, 4.3, 4.8, 5.3, 5.8, 6.3, 6.8, 7.3, 7.8], "epsilon_2": [0.0, 0.005, 0.009, 0.09, 0.506, 1.08, 1.076, 1.265, 1.357]}, "notes_on_the_results": {"remarks": ["HSE06's highest filled and lowest empty levels at Γ, which may be a defect's, lie 5.09, 4.41, 5.25, 3.62 eV apart in the cells. It puts the six levels on each side of the gap 1.32 eV further apart, on average, than r²SCAN does.", "Tauc's line is fitted to the cells' mean r²SCAN spectrum of independent electrons, raised by that much, where α is 30,000 to 200,000 cm⁻¹. α first reaches 10,000 cm⁻¹ at 5.30 eV and 100,000 cm⁻¹ at 5.95 eV.", "The cells' own indices are 1.659, 1.583, 1.564, 1.582, and those cells' mean density is 2.665 g/cm³."]}, "run_times": ["melt and quench on the learned potential PET-MAD-S 1.6, 6 runs (98 to 100 atoms): 3,845 to 8,193 s each on 4 vCPUs (AMD EPYC, Intel Xeon).", "r²SCAN+rVV10 relaxation in VASP, 6 runs (98 to 100 atoms): 469 to 1,693 s each on 16 vCPUs (AMD EPYC, Intel Xeon).", "r²SCAN response to a field in VASP, 4 runs (98 to 100 atoms): 1,046 to 2,487 s each on 16 vCPUs (AMD EPYC, Intel Xeon).", "r²SCAN+rVV10 force constants in VASP, 4 runs (98 to 100 atoms): 1,060 to 1,441 s each on 16 vCPUs (AMD EPYC, Intel Xeon).", "r²SCAN+rVV10 elastic constants in VASP, 6 runs (98 to 100 atoms): 1,755 to 2,724 s each on 16 vCPUs (AMD EPYC, Intel Xeon).", "HSE06 levels in VASP, 4 runs (98 to 100 atoms): 169 to 213 s each on 16 vCPUs (AMD EPYC, Intel Xeon).", "r²SCAN optical spectrum in VASP, 4 runs (98 to 100 atoms): 437 to 841 s each on 16 vCPUs (AMD EPYC, Intel Xeon).", "r²SCAN response to a field in VASP (again, by damped steps, as the Born charges had missed their sum rule) (98 atoms): 3,148 s on 16 vCPUs (AMD EPYC)."]}